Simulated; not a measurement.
{"formula": "LaPd4Si2", "space_group": "P4_2/mnm", "property": "orbital make-up of the electronic states", "method": {"name": "r²SCAN, with Löwdin's projections of the states", "program": "our DFT code", "known_error": "In our tests on 61 crystals, our DFT code and VASP agreed within 0.05 eV on a centre and 1 point on a share nine times in ten, but another choice of orbitals often changes a share by 10 to 60% of itself, and typically moves a centre by 0.1 eV, or by 0.3 for an early metal's d and 0.7 for a metal's p."}, "notes": ["Our DFT code projects the states on free atoms' orbitals, made orthogonal by Löwdin's method, and our own script averages over energy, so counts and shares are approximate.", "A shell's centre is the mean energy of the middle 80% of its filled states, over all its element's atoms, and its marks are the means around their 10% and 90% points. Its count includes its share of the bonds, so a formally empty shell has one too.", "Energies are from the Fermi level, and states are counted down to −12 eV, or −17 for La 5d and Si 3p. A shell may have gaps between its marks, so its centre is a mean and needn't be a level. Weight in a distant band can pull a mark far out, and the centre too.", "Densities of states are of both spins, and are converged to about 5%, except beside narrow peaks and in dips. Those at the Fermi level are averaged over about 0.1 eV, so beside a steep edge they take in its tail.", "The rest of the states lies in shells that aren't named, such as most elements' outer s, or in no orbital, as between the atoms. Most metals' empty p shells aren't projected on, so their neighbours' counts and shares take in part of that weight.", "The d shell of La is wide enough to take in part of the neighbours' states, so its weight in the filled states and at the Fermi level can be too high.", "The f shell of La is empty in the free atom, so its count is mixed in from other states, and its weight in the filled states and at the Fermi level depends much on the projection."], "structure": {"cell": {"a": 7.94, "c": 3.781}, "sites": [["La", "2a", 0, 0, 0], ["Pd", "8i", 0.1706, 0.5822, 0], ["Si", "4f", 0.2751, 0.2751, 0]], "relaxed_in": "r²SCAN", "starting_structure": "a calculated one from the Alexandria database"}, "values": {"filled_shells": {"La 5d": {"electrons_per_atom": 2.2, "centre_eV": -2.91, "lower_mark_eV": -7.7, "upper_mark_eV": -0.3}, "La 4f": {"electrons_per_atom": 0.2, "centre_eV": -2.23, "lower_mark_eV": -5.4, "upper_mark_eV": -0.2}, "Pd 4d": {"electrons_per_atom": 9.2, "centre_eV": -3.43, "lower_mark_eV": -5.2, "upper_mark_eV": -1.7}, "Si 3p": {"electrons_per_atom": 2.8, "centre_eV": -3.62, "lower_mark_eV": -5.8, "upper_mark_eV": -0.5}}, "states_at_the_fermi_level_per_eV_per_atom": 0.5, "mean_states_per_eV_per_atom_in_ranges_from_the_fermi_level": {"−1.5 to 0 eV": 0.5, "−0.3 to 0 eV": 0.57, "0 to 0.3 eV": 0.48, "0 to 1.5 eV": 0.46}, "shares_at_the_fermi_level_percent": {"Pd 4d": 38, "Si 3p": 30, "La 5d": 20, "La 4f": 2, "the rest": 10}, "states_at_the_fermi_level_per_eV_per_atom_of_its_element": {"La 5d": 0.69, "La 4f": 0.07, "Pd 4d": 0.34, "Si 3p": 0.52}}, "ground_state": {"method": "r²SCAN", "program": "our DFT code", "energy_above_hull_meV_per_atom": 49, "magnetic_order": "none"}, "notes_on_the_results": {"notes": ["Within 1.5 eV of the Fermi level the density of states, per eV and atom and averaged over about 0.1 eV, is highest (0.60) at −0.15 eV. Within 1.5 eV of the Fermi level it is lowest (0.30) at +1.45 eV."]}, "run_times": {"this_property": ["Our DFT code, r²SCAN single point with density of states (14 atoms, 225 k-points, 1,377-point k-mesh for the density of states): 25 s on 16 vCPUs (AMD EPYC)."]}}